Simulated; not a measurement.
{"formula": "Mn(IO3)2", "space_group": "P2_1", "property": "infrared spectrum", "method": {"name": "r²SCAN, from the harmonic vibrations at Γ and the Born charges, with those charges from Berry phases, and with the electronic permittivity in HSE06", "program": "dft", "known_error": "In our tests of r²SCAN on 200 measured infrared and Raman lines of 41 crystals, half of the frequencies were within 1.6% and nine in ten within 7%, soft ones worst, but no intensity was compared with a measurement; none of those tests was on a magnet."}, "notes": ["In our tests HSE06's electronic permittivity was 5% below the measured one in MnO, and 7 to 25% below PBEsol+U's in four oxides.", "By symmetry, the optical modes are 26A + 25B, seen in both Raman and infrared spectra.", "Only a few kinds of bond are examined in naming a mode's motion, so it may also stretch others.", "The lines are at their harmonic, transverse frequencies. Stability away from Γ wasn't calculated. Intensities are areas, averaged over directions and for a mole of the formula as it's written. A relative one has the largest as 100. Brackets give the direction of the field that is absorbed. Only the main shares of the kinetic energy are given.", "The values leave out spin–orbit coupling.", "The remaining notes are on the crystal's structure and ground state.", "r²SCAN can choose the wrong magnetic order, or give one to a crystal that really has none."], "caution": "Some of these results are doubtful; see the notes after them.", "structure": {"cell": {"a": 5.62, "b": 5.108, "c": 9.676, "beta": 90.3}, "sites": [["Mn", "2a", 0.233, 0, 0.2445], ["I", "2a", 0.2622, 0.5695, 0.5671], ["I", "2a", 0.268, 0.0857, 0.8992], ["O", "2a", 0.0102, 0.2337, 0.3787], ["O", "2a", 0.0937, 0.2836, 0.7787], ["O", "2a", 0.1542, 0.2139, 0.0616], ["O", "2a", 0.3356, 0.7772, 0.4204], ["O", "2a", 0.4535, 0.7681, 0.1072], ["O", "2a", 0.4635, 0.7237, 0.6914]], "relaxed_in": "r²SCAN", "starting_structure": "a calculated one from the Materials Project"}, "values": {"infrared_active_lines": 51, "strongest_line_cm-1": 719, "its_intensity_km_per_mol": 1318, "total_intensity_km_per_mol": 4879, "highest_polar_longitudinal_frequency_cm-1": 811, "lines": [{"frequency_cm-1": 58, "symmetry": "A (∥ b)", "relative_intensity": 0, "raman_active": true, "kinetic_energy": "I 65%, O 32%", "motion": "shifts IO₃ groups"}, {"frequency_cm-1": 73, "symmetry": "B (⊥ b)", "relative_intensity": 0, "raman_active": true, "kinetic_energy": "O 41%, Mn 29%, I 29%"}, {"frequency_cm-1": 76, "symmetry": "A (∥ b)", "relative_intensity": 0, "raman_active": true, "kinetic_energy": "I 57%, O 28%, Mn 15%", "motion": "shifts IO₃ groups"}, {"frequency_cm-1": 84, "symmetry": "B (⊥ b)", "relative_intensity": 0, "raman_active": true, "kinetic_energy": "I 69%, O 20%", "motion": "shifts IO₃ groups"}, {"frequency_cm-1": 93, "symmetry": "A (∥ b)", "relative_intensity": 0, "raman_active": true, "kinetic_energy": "I 68%, O 21%", "motion": "shifts IO₃ groups"}, {"frequency_cm-1": 104, "symmetry": "B (⊥ b)", "relative_intensity": 0, "raman_active": true, "kinetic_energy": "I 71%, O 27%", "motion": "shifts IO₃ groups"}, {"frequency_cm-1": 112, "symmetry": "A (∥ b)", "relative_intensity": 0, "raman_active": true, "kinetic_energy": "I 50%, O 42%", "motion": "shifts IO₃ groups"}, {"frequency_cm-1": 120, "symmetry": "B (⊥ b)", "relative_intensity": 0, "raman_active": true, "kinetic_energy": "I 64%, O 26%", "motion": "shifts IO₃ groups"}, {"frequency_cm-1": 132, "symmetry": "A (∥ b)", "relative_intensity": 0, "raman_active": true, "kinetic_energy": "I 73%, O 26%", "motion": "shifts IO₃ groups"}, {"frequency_cm-1": 143, "symmetry": "A (∥ b)", "relative_intensity": 0, "raman_active": true, "kinetic_energy": "O 65%, I 30%", "motion": "turns IO₃ groups"}, {"frequency_cm-1": 144, "symmetry": "B (⊥ b)", "relative_intensity": 0, "raman_active": true, "kinetic_energy": "O 58%, I 39%"}, {"frequency_cm-1": 151, "symmetry": "A (∥ b)", "relative_intensity": 0, "raman_active": true, "kinetic_energy": "O 69%, Mn 18%", "motion": "turns IO₃ groups"}, {"frequency_cm-1": 151, "symmetry": "B (⊥ b)", "relative_intensity": 2, "raman_active": true, "kinetic_energy": "O 89%", "motion": "turns IO₃ groups"}, {"frequency_cm-1": 166, "symmetry": "A (∥ b)", "relative_intensity": 2, "raman_active": true, "kinetic_energy": "O 70%, Mn 17%", "motion": "turns IO₃ groups"}, {"frequency_cm-1": 170, "symmetry": "B (⊥ b)", "relative_intensity": 1, "raman_active": true, "kinetic_energy": "O 78%, I 16%", "motion": "turns IO₃ groups"}, {"frequency_cm-1": 177, "symmetry": "A (∥ b)", "relative_intensity": 0, "raman_active": true, "kinetic_energy": "O 54%, Mn 27%, I 18%", "motion": "turns IO₃ groups"}, {"frequency_cm-1": 187, "symmetry": "A (∥ b)", "relative_intensity": 0, "raman_active": true, "kinetic_energy": "O 55%, Mn 35%"}, {"frequency_cm-1": 194, "symmetry": "B (⊥ b)", "relative_intensity": 2, "raman_active": true, "kinetic_energy": "O 45%, Mn 30%, I 25%"}, {"frequency_cm-1": 197, "symmetry": "B (⊥ b)", "relative_intensity": 3, "raman_active": true, "kinetic_energy": "O 44%, Mn 42%"}, {"frequency_cm-1": 198, "symmetry": "A (∥ b)", "relative_intensity": 0, "raman_active": true, "kinetic_energy": "Mn 58%, O 29%"}, {"frequency_cm-1": 207, "symmetry": "B (⊥ b)", "relative_intensity": 0, "raman_active": true, "kinetic_energy": "O 69%, Mn 20%", "motion": "turns IO₃ groups"}, {"frequency_cm-1": 216, "symmetry": "B (⊥ b)", "relative_intensity": 5, "raman_active": true, "kinetic_energy": "O 64%, Mn 29%", "motion": "turns IO₃ groups"}, {"frequency_cm-1": 223, "symmetry": "A (∥ b)", "relative_intensity": 0, "raman_active": true, "kinetic_energy": "O 55%, Mn 37%"}, {"frequency_cm-1": 234, "symmetry": "A (∥ b)", "relative_intensity": 0, "raman_active": true, "kinetic_energy": "O 81%", "motion": "turns IO₃ groups"}, {"frequency_cm-1": 235, "symmetry": "B (⊥ b)", "relative_intensity": 17, "raman_active": true, "kinetic_energy": "O 49%, Mn 47%"}, {"frequency_cm-1": 240, "symmetry": "B (⊥ b)", "relative_intensity": 24, "raman_active": true, "kinetic_energy": "O 68%, Mn 29%"}, {"frequency_cm-1": 254, "symmetry": "A (∥ b)", "relative_intensity": 0, "raman_active": true, "kinetic_energy": "O 86%", "motion": "turns IO₃ groups"}, {"frequency_cm-1": 313, "symmetry": "B (⊥ b)", "relative_intensity": 15, "raman_active": true, "kinetic_energy": "O 86%", "motion": "bends IO₃ groups"}, {"frequency_cm-1": 316, "symmetry": "A (∥ b)", "relative_intensity": 14, "raman_active": true, "kinetic_energy": "O 86%", "motion": "bends IO₃ groups"}, {"frequency_cm-1": 319, "symmetry": "B (⊥ b)", "relative_intensity": 7, "raman_active": true, "kinetic_energy": "O 89%", "motion": "bends IO₃ groups"}, {"frequency_cm-1": 330, "symmetry": "A (∥ b)", "relative_intensity": 2, "raman_active": true, "kinetic_energy": "O 92%", "motion": "bends IO₃ groups"}, {"frequency_cm-1": 337, "symmetry": "A (∥ b)", "relative_intensity": 2, "raman_active": true, "kinetic_energy": "O 90%", "motion": "bends IO₃ groups"}, {"frequency_cm-1": 342, "symmetry": "B (⊥ b)", "relative_intensity": 2, "raman_active": true, "kinetic_energy": "O 92%", "motion": "bends IO₃ groups"}, {"frequency_cm-1": 361, "symmetry": "B (⊥ b)", "relative_intensity": 9, "raman_active": true, "kinetic_energy": "O 92%", "motion": "bends IO₃ groups"}, {"frequency_cm-1": 364, "symmetry": "A (∥ b)", "relative_intensity": 5, "raman_active": true, "kinetic_energy": "O 92%", "motion": "bends IO₃ groups"}, {"frequency_cm-1": 389, "symmetry": "A (∥ b)", "relative_intensity": 6, "raman_active": true, "kinetic_energy": "O 82%", "motion": "bends IO₃ groups"}, {"frequency_cm-1": 393, "symmetry": "A (∥ b)", "relative_intensity": 13, "raman_active": true, "kinetic_energy": "O 85%", "motion": "bends IO₃ groups"}, {"frequency_cm-1": 394, "symmetry": "B (⊥ b)", "relative_intensity": 3, "raman_active": true, "kinetic_energy": "O 89%", "motion": "bends IO₃ groups"}, {"frequency_cm-1": 417, "symmetry": "B (⊥ b)", "relative_intensity": 0, "raman_active": true, "kinetic_energy": "O 88%", "motion": "bends IO₃ groups"}, {"frequency_cm-1": 692, "symmetry": "B (⊥ b)", "relative_intensity": 7, "raman_active": true, "kinetic_energy": "O 89%", "motion": "stretches I–O antisymmetrically"}, {"frequency_cm-1": 709, "symmetry": "A (∥ b)", "relative_intensity": 0, "raman_active": true, "kinetic_energy": "O 87%", "motion": "stretches I–O antisymmetrically"}, {"frequency_cm-1": 709, "symmetry": "B (⊥ b)", "relative_intensity": 98, "raman_active": true, "kinetic_energy": "O 88%", "motion": "stretches I–O antisymmetrically"}, {"frequency_cm-1": 714, "symmetry": "A (∥ b)", "relative_intensity": 8, "raman_active": true, "kinetic_energy": "O 88%", "motion": "stretches I–O antisymmetrically"}, {"frequency_cm-1": 719, "symmetry": "B (⊥ b)", "relative_intensity": 100, "raman_active": true, "kinetic_energy": "O 88%", "motion": "stretches I–O antisymmetrically"}, {"frequency_cm-1": 724, "symmetry": "A (∥ b)", "relative_intensity": 2, "raman_active": true, "kinetic_energy": "O 89%", "motion": "stretches I–O"}, {"frequency_cm-1": 729, "symmetry": "A (∥ b)", "relative_intensity": 12, "raman_active": true, "kinetic_energy": "O 90%", "motion": "stretches I–O"}, {"frequency_cm-1": 737, "symmetry": "A (∥ b)", "relative_intensity": 3, "raman_active": true, "kinetic_energy": "O 90%", "motion": "stretches I–O"}, {"frequency_cm-1": 751, "symmetry": "B (⊥ b)", "relative_intensity": 2, "raman_active": true, "kinetic_energy": "O 92%", "motion": "stretches I–O"}, {"frequency_cm-1": 761, "symmetry": "A (∥ b)", "relative_intensity": 0, "raman_active": true, "kinetic_energy": "O 91%", "motion": "stretches I–O"}, {"frequency_cm-1": 777, "symmetry": "B (⊥ b)", "relative_intensity": 0, "raman_active": true, "kinetic_energy": "O 92%", "motion": "stretches I–O symmetrically"}, {"frequency_cm-1": 788, "symmetry": "B (⊥ b)", "relative_intensity": 0, "raman_active": true, "kinetic_energy": "O 88%", "motion": "stretches I–O antisymmetrically"}]}, "ground_state": {"method": "r²SCAN", "program": "dft", "energy_above_hull_meV_per_atom": 75, "magnetic_order": "antiferromagnetic"}, "notes_on_the_results": {"notes": ["The second strongest line, at 709 cm⁻¹, is 98% as strong as the strongest, so a small error could make them change places.", "The Born charges, as means over directions and each element's atoms, are 2.76 for Mn, 3.57 for I and −1.65 for O. A line's dipole needn't follow from the mean Born charges, since their principal values run from 2.05 to 3.18 for Mn, from 2.65 to 4.36 for I and from −3.06 to −0.75 for O.", "The remaining notes are on the crystal's structure and ground state.", "Learned potentials relaxed some other structures of this formula and put them higher, and DFT didn't calculate them, so one may still be lower.", "Without a U, the gap in r²SCAN of a compound with moments on an open d shell can be several times too narrow."]}, "run_times": {"this_property": ["r²SCAN finite-difference Γ-point phonons with their ground state (18 atoms, 60 k-points, spin-polarised): 16 min on 16 vCPUs (AMD EPYC).", "r²SCAN single point with Berry-phase polarisation, 55 runs (18 atoms, 90 k-points, spin-polarised): 20 to 35 s each on 16 vCPUs (AMD EPYC), summing to 22 min.", "HSE06 single point (18 atoms, 18 k-points, spin-polarised): 38 s on 16 vCPUs (AMD EPYC).", "HSE06 DFPT permittivity and Born charges with their ground state (18 atoms, 18 k-points, further k-points of its own for the field's response, spin-polarised): 8.6 min on 32 vCPUs (AMD EPYC).", "Together these used 15 vCPU-hours."]}}